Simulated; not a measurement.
{"formula": "Be2(BO3)(OH)·H2O", "space_group": "Cc", "property": "relaxed structure and formation energy", "method": {"name": "r²SCAN+rVV10", "program": "dft", "known_error": "On layered crystals in our tests, it missed measured formation enthalpies by 0.08 eV per atom and volumes by 1.9% on average. Its competing phases and elements may have used any of our builds. Put on one zero, their energies agreed within 0.13 meV per atom in nine of ten, but about one magnetic run in fifty ended in another state."}, "notes": ["A learned potential took the relaxation's first steps, and DFT finished it. No distortion of lower symmetry was looked for, except any that an order of spins or orbitals brings, so the crystal may be unstable against one.", "The hull is built from a list of measured and predicted phases of these elements, in the same method. Most of those were relaxed by a learned potential and then loosely by DFT, which in a few left the potential's cell as it was.", "The formation energy leaves out zero-point energy, which matters with so much hydrogen.", "A label such as Be1 counts that element's sites, in the structure's order.", "The formation energy is relative to hcp Be, H₂ molecules, α-rhombohedral B and O₂ molecules.", "The relaxed crystal is itself among the listed phases, one from the Materials Project.", "The gap in r²SCAN+rVV10 is typically 20 to 30% too narrow, by our tests."], "caution": "Some of these results are doubtful; see the notes after them.", "values": {"formation_energy_eV_per_atom": -2.159, "energy_above_hull_meV_per_atom": 0, "cohesive_energy_eV_per_atom": 5.37, "band_gap_eV": 6.11, "gap_is_direct": false, "least_direct_gap_eV": 6.16, "density_g_per_cm3": 2.09, "volume_Å3_per_atom": 8.07, "magnetic_order": "none", "dimensions_of_bonding": 2, "is_polar": true, "nearest_neighbours_Å": {"H–O": 0.97, "B–O": 1.37, "Be–O": 1.6}, "neighbours": {"Be1 and Be2": "4 O at 1.60 to 1.65 Å [BeO₄ tetrahedron]", "H1 and H2": "1 O at 1.02 Å, facing 1 O at 1.58 to 1.59 Å (O–H···O 174 to 176°)", "H3": "1 O at 0.97 Å, facing 1 O at 1.97 Å (O–H···O 173°)", "B": "3 O at 1.37 Å", "O1": "2 H at 1.02 Å (111° apart) and 1 Be at 1.65 Å", "O2": "1 H at 0.97 Å and 1 Be at 1.60 Å", "O3, O4 and O5": "1 B at 1.37 Å and 2 Be at 1.61 to 1.64 Å"}, "shortest_distances_of_other_pairs_Å": {"Be–Be": 2.75}, "lowest_mixture_of_other_formulas": [{"formula": "Be2(BO3)(OH)", "space_group": "Pbca", "share_of_atoms": 0.727, "formation_energy_eV_per_atom": -2.566, "structure_is_from": "the Materials Project"}, {"formula": "H2O", "space_group": "R-3", "share_of_atoms": 0.273, "formation_energy_eV_per_atom": -1.067, "structure_is_from": "the Materials Project"}], "energy_above_that_mixture_meV_per_atom": -1}, "measured": ["Measured on Be2(BO3)(OH)(H2O) (berborite): density 2.05 g/cm³."], "structure": {"cell": {"a": 7.68, "b": 4.413, "c": 10.478, "beta": 92.2}, "sites": [["Be", "4a", 0, 0.0017, 0], ["Be", "4a", 0.161, 0.4972, 0.8968], ["H", "4a", 0.0674, 0.1748, 0.697], ["H", "4a", 0.0677, 0.2047, 0.1942], ["H", "4a", 0.2664, 0.4876, 0.7086], ["B", "4a", 0.3297, 0.0003, 0.451], ["O", "4a", 0.0106, 0.0138, 0.1577], ["O", "4a", 0.1511, 0.4848, 0.7438], ["O", "4a", 0.175, 0.1546, 0.4493], ["O", "4a", 0.33, 0.3095, 0.9546], ["O", "4a", 0.4839, 0.155, 0.4493]], "relaxed_in": "r²SCAN+rVV10", "before_relaxation": {"source": "a calculated one from the Materials Project", "space_group": "Cc", "cell": {"a": 7.746, "b": 4.428, "c": 10.807, "beta": 92.03}, "sites": [["Be", "4a", 0, 0.0004, 0], ["Be", "4a", 0.1601, 0.4989, 0.8961], ["H", "4a", 0.0642, 0.1906, 0.6935], ["H", "4a", 0.0637, 0.1923, 0.1934], ["H", "4a", 0.263, 0.4994, 0.7114], ["B", "4a", 0.3301, 0.0002, 0.4502], ["O", "4a", 0.0082, 0.0013, 0.1546], ["O", "4a", 0.1474, 0.4958, 0.7459], ["O", "4a", 0.176, 0.154, 0.4501], ["O", "4a", 0.3307, 0.3115, 0.9506], ["O", "4a", 0.4845, 0.1543, 0.4505]]}}, "notes_on_the_results": {"notes": ["Through its 4 O, each Be shares corners with 3 Be (Be–O–Be 116 to 118°) and 3 B. Through its 3 O, B shares corners with 6 Be.", "The strongest bonds, judged by their lengths, form layers, and the shortest contact between those is H–O at 1.58 Å. Between atoms other than H it is O–O at 2.60 Å.", "Another structure of this formula, one from the Materials Project in space group P2_1, is level with the crystal, and has nearly the same volume.", "No moments survive from a start with parallel spins.", "The band gap is indirect, from the zone-boundary point k = (1, 0, 0) to Γ. The least direct gap lies at Γ. Here k is in the reciprocal axes of the conventional cell."]}, "run_times": {"relaxation_and_ground_state": ["The learned potential PET-MAD, first guess at the structure, which DFT may not use (22 atoms): 16 s on 4 vCPUs (AMD EPYC).", "r²SCAN+rVV10 single point (22 atoms, 50 k-points, spin-polarised): 9 s on 16 vCPUs (Intel Xeon).", "r²SCAN+rVV10 relaxation, 2 runs (22 atoms): 7 s (243 k-points, 2 steps) and 18 s (50 k-points, 7 steps) on 16 vCPUs (Intel Xeon).", "r²SCAN+rVV10 single point with band energies, 2 runs (22 atoms, 50 k-points): 9 s (bands at 20 k-points) and 11 s (bands at 103 k-points) on 16 vCPUs (Intel Xeon).", "Together these used 15 vCPU-minutes."]}}